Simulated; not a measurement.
{"formula": "Rb4TlNi3F12", "space_group": "Im-3m", "property": "electric field gradients and quadrupole couplings", "method": {"name": "r²SCAN+U (U = 2.4 eV on Ni)", "program": "our DFT code", "known_error": "In our tests on 74 crystals, none a known magnet or with a U, 83 quadrupole couplings lay typically 10% from the measured ones, but small ones can be far off, and in four salts with nearly degenerate d orbitals Fe's Mössbauer splittings were mostly 1.6 to 3 times too large."}, "notes": ["The gradients are for atoms at rest. Vzz is the tensor's principal value of largest size. A coupling is the size of eQVzz/h, for the isotope's tabulated quadrupole moment Q (Stone, IAEA, INDC(NDS)-0833, 2021). A site's number counts its element's sites in the structure's order.", "Spin–orbit coupling is left out, which can move the gradients at and beside Tl. In our tests it moved some heavy elements' by next to nothing, and Bi's in Bi₂Se₃ by over half.", "The gradient at Ni is less sure than the known error says. In our repeats of gradients over 0.3 × 10²¹ V/m² that passed our other checks, our DFT code's and VASP's sizes differed by over a quarter at 17 of 48 sites of Ni and 12 of 44 of Ir, against 4% of all others.", "The gradients are those of the magnetic state, whose order, uneven filling of the orbitals or slight distortion can give a site a gradient or an asymmetry that the structure's symmetry forbids. Where it makes a site's atoms differ, the largest is given. An NQR line leaves out the hyperfine field of that order, which would split it.", "The remaining notes are on the crystal's structure and ground state.", "In our tests on five chlorides and bromides, the gap in r²SCAN with a U was up to 1.5 eV too narrow. We have tested no fluoride, whose gap may be several eV too narrow.", "r²SCAN+U can choose the wrong magnetic order, or give one to a crystal that really has none."], "structure": {"cell": {"a": 8.456}, "sites": [["Rb", "8c", 0.25, 0.25, 0.25], ["Tl", "2a", 0, 0, 0], ["Ni", "6b", 0, 0.5, 0.5], ["F", "12d", 0.25, 0, 0.5], ["F", "12e", 0.2727, 0, 0]], "relaxed_in": "r²SCAN+U (U = 2.4 eV on Ni)", "starting_structure": "a calculated one from the Alexandria database"}, "values": {"sites": {"Rb": {"Vzz_1e21_V_per_m2": 3.21, "asymmetry": 0.0, "Vzz_axis": "along ⟨111⟩", "isotope": "87Rb", "quadrupole_coupling_size_MHz": 10.4, "highest_NQR_line_MHz": 5.18}, "Tl": {"Vzz_1e21_V_per_m2": 0.0}, "Ni": {"Vzz_1e21_V_per_m2": -6.16, "asymmetry": 0.0, "isotope": "61Ni", "quadrupole_coupling_size_MHz": 24.1, "highest_NQR_line_MHz": 12.1}, "F1": {"Vzz_1e21_V_per_m2": 10.6, "asymmetry": 0.0}, "F2": {"Vzz_1e21_V_per_m2": 11.0, "asymmetry": 0.0}}}, "ground_state": {"method": "r²SCAN+U", "program": "our DFT code", "energy_above_hull_meV_per_atom": 58, "magnetic_order": "antiferromagnetic"}, "notes_on_the_results": {"notes": ["Among the atoms of Rb, Vzz lies along 4 different directions."]}, "run_times": {"this_property": ["Our DFT code, r²SCAN+U single point with electric field gradients (40 atoms, 5×5×5 k-mesh, spin-polarised): 20 s on 16 vCPUs (Intel Xeon)."]}}